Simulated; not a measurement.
{"formula": "AgPbMgCl5", "space_group": "C2/c", "property": "relaxed structure and formation energy", "method": {"name": "r²SCAN+rVV10", "program": "dft"}, "notes": ["The values with spin–orbit coupling rest on a further run, with no atom moved. All the others leave it out. In our tests on four compounds of Pb, formation energies lay 0.12 eV per atom below measured enthalpies on average without the coupling, and 0.03 below with it.", "The hull is built from a list of measured and predicted phases of these elements, in the same method. Most of those were relaxed by a learned potential and then loosely by DFT, which in a few left the potential's cell as it was.", "In our tests the cohesive energies of 22 transition metals missed by 0.4 eV per atom on average, and a compound carries its elements' errors in proportion.", "Without spin–orbit coupling, which lowers free atoms of Tl, Pb, Bi and Po, the cohesive energy is too high.", "A label such as Cl1 counts that element's sites, in the structure's order.", "The formation energy is relative to fcc Ag, fcc Pb, hcp Mg and Cl₂ molecules.", "Our list of phases has no other structure of this formula, so none was compared.", "r²SCAN+rVV10 puts Cu's and Ag's filled d levels too high, so such a compound's gap is typically 1 to 2 eV too narrow, and can close.", "With spin–orbit coupling a gap in r²SCAN+rVV10 is usually too narrow, so it needn't be nearer the real one than the gap without."], "caution": "Some of these results are doubtful; see the notes after them.", "structure": {"cell": {"a": 9.303, "b": 10.022, "c": 9.622, "beta": 112.56}, "sites": [["Ag", "4e", 0, -0.0158, 0.25], ["Pb", "4e", 0, 0.421, 0.25], ["Mg", "4c", 0.25, 0.25, 0], ["Cl", "4e", 0, 0.7257, 0.25], ["Cl", "8f", 0.0727, 0.1891, 0.1161], ["Cl", "8f", 0.2943, 0.012, 0.9468]], "relaxed_in": "r²SCAN+rVV10", "before_relaxation": {"source": "a calculated one from the Alexandria database", "space_group": "C2/c", "cell": {"a": 9.9, "b": 10.975, "c": 10.164, "beta": 118.76}, "sites": [["Ag", "4e", 0, 0.0634, 0.25], ["Pb", "4e", 0, 0.4428, 0.25], ["Mg", "4c", 0.25, 0.25, 0], ["Cl", "4e", 0, 0.7169, 0.25], ["Cl", "8f", 0.0959, 0.2482, 0.1378], ["Cl", "8f", 0.2353, 0.0216, 0.9739]]}}, "values": {"formation_energy_eV_per_atom": -1.459, "energy_above_hull_meV_per_atom": 95, "cohesive_energy_eV_per_atom": 3.29, "band_gap_eV": 2.5, "gap_is_direct": false, "least_direct_gap_eV": 2.56, "density_g_per_cm3": 4.14, "volume_Å3_per_atom": 25.89, "magnetic_order": "none", "formation_energy_with_spin_orbit_eV_per_atom": -1.418, "band_gap_with_spin_orbit_eV": 2.1, "least_direct_gap_with_spin_orbit_eV": 2.15, "dimensions_of_bonding": 3, "is_polar": false, "nearest_neighbours_Å": {"Mg–Cl": 2.4, "Ag–Cl": 2.59, "Pb–Cl": 2.86}, "neighbours": {"Ag": "5 Cl (1 at 2.59, 2 at 2.65 and 2 at 2.67 Å)", "Pb": "7 Cl at 2.86 to 3.24 Å", "Mg": "6 Cl (2 at 2.40, 2 at 2.51 and 2 at 2.64 Å) [MgCl₆ octahedron, uneven bonds, angles 86 to 94°]", "Cl1": "1 Ag at 2.59 Å, 2 Mg at 2.64 Å and 1 Pb at 3.05 Å", "Cl2": "1 Mg at 2.40 Å, 1 Ag at 2.65 Å and 1 Pb at 2.86 Å", "Cl3": "1 Mg at 2.51 Å, 1 Ag at 2.67 Å and 2 Pb at 2.95 and 3.24 Å"}, "shortest_distances_of_other_pairs_Å": {"Ag–Mg": 3.52}, "lowest_mixture_of_other_formulas": [{"formula": "MgCl2", "space_group": "R-3m", "share_of_atoms": 0.375, "formation_energy_eV_per_atom": -2.229, "structure_is_from": "the Materials Project"}, {"formula": "PbCl2", "space_group": "Pnma", "share_of_atoms": 0.375, "formation_energy_eV_per_atom": -1.464, "structure_is_from": "the Materials Project"}, {"formula": "AgCl", "space_group": "Fm-3m", "share_of_atoms": 0.25, "formation_energy_eV_per_atom": -0.673, "structure_is_from": "the Materials Project"}], "energy_above_that_mixture_meV_per_atom": 95}, "notes_on_the_results": {"notes": ["DFT reaches this structure both by itself and after a learned potential has taken the relaxation's first steps. No distortion of lower symmetry was looked for, except any that an order of spins or orbitals brings, so the crystal may be unstable against one.", "The crystal's relaxation moved far from the starting structure.", "Through its 5 Cl, Ag shares edges with 1 Pb and 2 Mg, and corners with 5 Pb and 2 Mg. Through its 7 Cl, Pb shares edges with 1 Ag, 2 Pb and 4 Mg, and corners with 5 Ag. Through its 6 Cl, Mg shares edges with 2 Ag and 4 Pb, and corners with 2 Ag and 2 Mg (Mg–Cl–Mg 169°).", "No moments survive from a start with parallel spins.", "The band gap is indirect, from Γ to the zone-boundary point k = (0.5, 0.5, 0). The least direct gap lies at a point near k = (0, 0.26, 0). Here k is in the reciprocal axes of the conventional cell."], "on_the_method": {"known_error": "On compounds with a large volume per atom in our tests, it missed measured formation enthalpies by 0.06 eV per atom and volumes by 1.7% on average. Its competing phases and elements may have used any of our builds. Put on one zero, their energies agreed within 0.13 meV per atom in nine of ten, but about one magnetic run in fifty ended in another state."}}, "run_times": {"relaxation_and_ground_state": ["The learned potential PET-MAD, first guess at the structure, which DFT may not use (16 atoms): 13 s on 4 vCPUs (Intel Xeon).", "r²SCAN+rVV10 single point, 3 runs (16 atoms): from 11 s (3×3×3 k-mesh, spin-polarised) to 20 s (30 k-points, spin-polarised) on 16 vCPUs (Intel Xeon), summing to 42 s.", "r²SCAN+rVV10 single point (16 atoms, 18 k-points): 9 s on 4 vCPUs (Intel Xeon).", "r²SCAN+rVV10 relaxation, 3 runs (16 atoms): from 8 s (18 k-points, 2 steps) to 14 s (16 k-points, 8 steps) on 16 vCPUs (Intel Xeon), summing to 34 s.", "r²SCAN+rVV10 single point with band energies, 3 runs (16 atoms, 30 k-points): from 7 s (bands at 21 k-points) to 16 s (bands at 44 k-points) on 16 vCPUs (Intel Xeon), summing to 34 s.", "r²SCAN+rVV10+SOC single point with band energies, 2 runs (16 atoms, 18 k-points): 8 s (bands at 11 k-points) and 19 s (with a search for the band edges over many further k-points) on 16 vCPUs.", "Together these used 38 vCPU-minutes."]}}